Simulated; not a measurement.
{"material": "amorphous SiO₂/largely crystalline HfO₂ with an oxide layer of Gd, at 3.6×10¹⁴ cations/cm²", "family": "thinner and thicker dipole layers between amorphous silica and largely crystalline hafnia", "design": {"dopant": "Gd", "codopant": null, "share": 50, "cations": 4}, "added_cations_1e14_per_cm2": {"Gd": 3.63}, "method": "Learned potentials made this structure. NEP89 quenched the two films, and PET-MAD relaxed them, and then, with every mass set to 25 u, melted the middle of the stack at 5000 K, held it at 3200 K for 4.5 ps, cooled it to 1400 K in 9 ps and then to 100 K, and relaxed it. r²SCAN in VASP at 420 eV (PAW, Γ point, dipole correction) then relaxed it for up to 12 steps, towards 0.12 eV/Å. Atoms tagged 0 stayed where the potentials put them, and those tagged 2 moved as one body. A threshold shift is the vacuum step of a blank, which is the same stack with a layer of HfO₂, less this stack's. The learned potential is poor for open 4f shells, so it melted Y in place of Gd, and only the DFT relaxation tells the two apart. There Gd is trivalent, with its 4f electrons held in the core, so their levels are left out of the gap. Our DFT code has no PAW file of Eu, Gd or Yb with 4f in the core, so VASP calculated these cells. The undoped ones are our DFT code's. The blank's layer has as many cations as this one. What HSE06 adds to the blank is taken from a blank with eight. No cell was tested for whether bonds still join the silica to the hafnia.", "check_against_measurements": "At this dose the method failed its check. With La, Al and Y, mean shifts from the blank were 0.165 V off, where predicting no shift gives 0.166, though the three came out in the measured order. From the stack with no layer, which wasn't the check's zero, they were 0.05 V off. The measured values were interpolated or scaled from other doses, and the other elements and quantities are unchecked at this one. Measured with Gd alone, in other stacks: about −0.35 V from a cap of unknown dose, though +0.11 V without the gate's silicon overlayer (Caraveo-Frescas et al., Applied Physics Letters, 2012).", "limits": "There is no silicon channel, gate metal or fixed charge, and the layer was put at the interface by hand. The potentials have no explicit long-range electrostatics. PET-MAD's energies favour large dipoles more than r²SCAN's do, so it probably exaggerates differences between layers. The slab's free faces can set its gap. The melt's height is fixed by an assumed volume for each oxide, which the added thickness mostly repeats.", "note": "This is one small glass. Its step scatters from glass to glass by 0.6 to 1.2 V, depending on the layer, so only the mean of many is a prediction. A state's shares are of its weight inside VASP's PAW spheres, and another division would give other shares.", "zero_of_the_shifts": "The blank only adds HfO₂ to HfO₂, which should shift nothing, yet its vacuum step lies 0.21 ± 0.05 V from that of the stack with no layer, for an unknown cause. So the zero of these shifts is unsure by about that much, and those from the blank were mostly more negative than the measured ones.", "threshold_shift_of_all_cells_V": {"mean": -0.266, "standard_error": 0.08, "cells": 127, "mean_from_the_stack_with_no_layer": -0.051}, "r2SCAN": {"vacuum_step_hafnia_less_silica_eV": -0.389, "slab_gap_eV": 4.328, "highest_filled_state_shares": {"O": 0.93, "Si": 0.0, "Hf": 0.04, "Gd": 0.02}, "lowest_empty_state_shares": {"O": 0.45, "Si": 0.49, "Hf": 0.0, "Gd": 0.05}, "threshold_shift_V": -1.033, "largest_force_left_eV_per_angstrom": 0.091, "dopants": {"Gd": {"effective_coordination_number": 4.99, "oxygen_bond_angstrom": 2.271, "share_of_its_oxygens_on_Si": 0.52, "share_of_its_oxygens_on_Hf": 0.76}}, "Si_O_Si_bridges": 41, "oxygens_on_one_Si": 15, "O_O_bonds": 0}, "HSE06_on_that_structure": {"slab_gap_eV": 5.255}, "structure_from_the_learned_potentials": {"cell_angstrom": [10.5, 10.5, 28.0], "elements": "O Si Si Si O O O Si O O O O O O O Si O O Si Si O O Si O O Si O O Si O Si O Si O Si O O O Si O O O O O Si Si O O O Si O O O O Si O O Si O O O O O Si O Si O Si Si Si O O O O Hf O O O Hf Hf O Hf O Hf Hf O O Hf O O O O Hf O O O O Hf Hf O O O Hf O O Hf O O O O Hf O Hf Hf O O Hf Hf Hf O O O O O O O O O Hf O O Hf Hf Hf Hf O O O O Hf O O O O Gd Gd O O O O Gd O O Gd", "tags": "0001010110010101001110110111000101111000000100001001010101111010110001011212121111122222121211121222222211212221121212112122121111212212112221111111111111", "positions_angstrom": [[7.743, 0.365, 5.718], [9.655, 6.299, 8.336], [7.18, 1.645, 6.593], [6.303, 4.21, 11.779], [1.966, 5.513, 5.92], [2.979, 1.662, 10.648], [10.245, 7.582, 7.552], [2.624, 9.105, 10.443], [1.576, 10.188, 11.072], [6.762, 8.245, 5.523], [7.498, 1.3, 8.171], [0.382, 2.03, 11.198], [8.402, 5.485, 7.686], [2.193, 7.719, 11.162], [0.429, 5.288, 8.258], [0.455, 2.789, 12.634], [3.124, 0.401, 6.944], [3.268, 7.054, 7.682], [3.106, 2.201, 14.063], [7.893, 6.399, 10.987], [2.696, 4.194, 9.785], [9.973, 4.476, 5.966], [3.757, 5.005, 10.711], [1.582, 6.567, 13.729], [5.882, 6.712, 7.511], [7.051, 5.983, 13.942], [6.732, 7.587, 10.834], [6.829, 10.124, 10.328], [1.796, 0.036, 7.814], [5.55, 1.588, 6.393], [4.544, 6.226, 8.269], [8.661, 9.193, 16.755], [3.195, 3.532, 8.361], [9.084, 6.662, 9.867], [9.69, 2.329, 15.212], [2.012, 2.969, 13.157], [1.341, 6.128, 16.781], [1.057, 1.199, 8.709], [6.973, 10.341, 8.72], [4.412, 6.795, 5.384], [4.245, 4.676, 7.886], [9.366, 8.758, 5.532], [4.045, 2.17, 8.469], [3.686, 8.114, 13.28], [7.913, 9.271, 6.112], [8.308, 4.665, 6.289], [7.144, 5.593, 5.485], [2.264, 9.379, 8.86], [5.904, 9.509, 12.681], [2.872, 6.86, 6.104], [5.365, 10.351, 8.362], [4.487, 6.234, 9.883], [7.734, 9.245, 7.761], [3.251, 5.603, 12.1], [6.051, 6.814, 5.899], [7.35, 4.871, 10.707], [7.751, 3.126, 6.263], [5.909, 8.949, 11.196], [10.295, 1.846, 13.8], [4.052, 3.349, 14.781], [8.264, 6.296, 15.15], [1.903, 3.441, 7.349], [4.911, 3.835, 10.957], [0.908, 4.65, 6.826], [6.207, 7.31, 14.381], [2.659, 7.067, 12.619], [0.64, 10.018, 6.843], [0.274, 8.526, 6.352], [4.538, 0.976, 7.511], [1.477, 1.183, 10.374], [1.712, 7.989, 5.714], [3.878, 4.595, 17.555], [6.558, 2.734, 12.431], [2.278, 5.841, 20.795], [1.987, 0.693, 16.969], [10.251, 2.346, 20.588], [6.366, 5.818, 16.955], [2.279, 9.342, 20.798], [9.998, 2.229, 18.528], [5.082, 5.843, 18.484], [6.016, 2.684, 16.591], [7.742, 4.29, 16.453], [6.052, 8.88, 16.736], [3.744, 9.34, 22.195], [6.409, 0.597, 21.093], [7.524, 2.348, 20.796], [4.996, 5.846, 20.611], [6.409, 7.595, 21.094], [10.259, 4.207, 12.559], [5.039, 0.594, 22.568], [5.849, 0.37, 15.038], [7.855, 4.097, 22.612], [10.003, 9.391, 18.379], [6.05, 4.12, 19.055], [9.683, 3.951, 15.401], [7.521, 9.347, 20.798], [4.31, 1.495, 13.218], [3.744, 2.34, 22.195], [9.001, 2.345, 22.176], [10.293, 7.596, 22.543], [7.853, 0.598, 22.611], [10.25, 5.845, 20.588], [3.743, 5.84, 22.193], [4.996, 9.346, 20.612], [9.091, 7.62, 18.688], [4.935, 2.573, 18.296], [2.596, 7.59, 22.612], [8.839, 0.512, 18.632], [2.596, 4.09, 22.611], [5.04, 7.592, 22.568], [1.164, 0.591, 21.076], [6.89, 4.364, 14.591], [2.333, 7.923, 17.238], [1.164, 4.09, 21.073], [3.425, 9.761, 17.333], [2.596, 0.59, 22.616], [5.966, 2.307, 14.506], [9.001, 5.844, 22.176], [0.027, 5.928, 18.436], [0.6, 4.036, 18.903], [10.295, 4.092, 22.544], [8.369, 2.948, 17.799], [10.292, 0.595, 22.544], [5.04, 4.094, 22.569], [6.369, 7.608, 18.935], [4.997, 2.347, 20.612], [5.826, 0.633, 18.675], [3.691, 7.372, 15.824], [5.01, 9.182, 18.437], [3.15, 1.977, 17.873], [2.279, 2.339, 20.797], [7.727, 7.434, 17.176], [1.164, 7.592, 21.073], [9.0, 9.345, 22.176], [5.09, 8.83, 14.569], [7.523, 5.846, 20.796], [0.928, 9.352, 16.86], [0.06, 1.722, 16.505], [7.854, 7.595, 22.61], [6.409, 4.096, 21.094], [10.249, 9.345, 20.588], [0.928, 0.613, 18.867], [1.094, 7.666, 18.946], [8.875, 5.601, 17.467], [7.346, 0.488, 16.863], [4.925, 1.393, 11.216], [2.477, 1.155, 15.094], [4.317, 9.293, 10.652], [5.958, 5.454, 12.735], [3.797, 7.498, 18.603], [3.14, 5.303, 15.622], [8.105, 1.912, 15.245], [8.294, 6.393, 12.623], [10.095, 5.705, 14.002]]}, "structure_after_r2SCAN": {"cell_angstrom": [10.5, 10.5, 28.0], "elements": "O Si Si Si O O O Si O O O O O O O Si O O Si Si O O Si O O Si O O Si O Si O Si O Si O O O Si O O O O O Si Si O O O Si O O O O Si O O Si O O O O O Si O Si O Si Si Si O O O O Hf O O O Hf Hf O Hf O Hf Hf O O Hf O O O O Hf O O O O Hf Hf O O O Hf O O Hf O O O O Hf O Hf Hf O O Hf Hf Hf O O O O O O O O O Hf O O Hf Hf Hf Hf O O O O Hf O O O O Gd Gd O O O O Gd O O Gd", "tags": "0001010110010101001110110111000101111000000100001001010101111010110001011212121111122222121211121222222211212221121212112122121111212212112221111111111111", "positions_angstrom": [[7.743, 0.365, 5.718], [9.655, 6.299, 8.336], [7.18, 1.645, 6.593], [6.355, 4.307, 11.712], [1.966, 5.513, 5.92], [3.027, 1.631, 10.601], [10.245, 7.582, 7.552], [2.627, 9.157, 10.442], [1.554, 10.23, 11.063], [6.762, 8.245, 5.523], [7.498, 1.3, 8.171], [0.448, 2.188, 11.084], [8.402, 5.485, 7.686], [2.192, 7.758, 11.127], [0.429, 5.288, 8.258], [0.554, 3.022, 12.473], [3.124, 0.401, 6.944], [3.268, 7.054, 7.682], [3.199, 2.395, 13.886], [7.896, 6.489, 10.923], [2.712, 4.202, 9.79], [9.973, 4.476, 5.966], [3.773, 5.031, 10.707], [1.723, 6.693, 13.721], [5.882, 6.712, 7.511], [7.117, 6.15, 13.837], [6.718, 7.655, 10.794], [6.84, 10.165, 10.312], [1.796, 0.036, 7.814], [5.55, 1.588, 6.393], [4.544, 6.226, 8.269], [8.778, 9.389, 16.576], [3.195, 3.532, 8.361], [9.098, 6.746, 9.826], [9.747, 2.535, 15.048], [2.13, 3.158, 12.95], [1.417, 6.358, 16.59], [1.057, 1.199, 8.709], [6.973, 10.341, 8.72], [4.412, 6.795, 5.384], [4.245, 4.676, 7.886], [9.366, 8.758, 5.532], [4.045, 2.17, 8.469], [3.775, 8.258, 13.142], [7.913, 9.271, 6.112], [8.308, 4.665, 6.289], [7.144, 5.593, 5.485], [2.264, 9.379, 8.86], [5.922, 9.686, 12.612], [2.872, 6.86, 6.104], [5.365, 10.351, 8.362], [4.492, 6.26, 9.871], [7.734, 9.245, 7.761], [3.316, 5.678, 12.09], [6.051, 6.814, 5.899], [7.375, 4.961, 10.612], [7.751, 3.126, 6.263], [5.893, 9.005, 11.177], [10.387, 2.102, 13.64], [4.154, 3.524, 14.611], [8.316, 6.568, 15.055], [1.903, 3.441, 7.349], [4.952, 3.891, 10.924], [0.908, 4.65, 6.826], [6.249, 7.481, 14.197], [2.755, 7.168, 12.565], [0.64, 10.018, 6.843], [0.274, 8.526, 6.352], [4.538, 0.976, 7.511], [1.503, 1.225, 10.356], [1.712, 7.989, 5.714], [3.974, 4.796, 17.404], [6.67, 2.846, 12.347], [2.413, 6.072, 20.555], [2.099, 0.892, 16.764], [10.386, 2.576, 20.348], [6.416, 6.056, 16.741], [2.414, 9.572, 20.558], [10.121, 2.431, 18.319], [5.174, 6.074, 18.282], [6.104, 2.902, 16.422], [7.756, 4.477, 16.376], [6.161, 9.045, 16.539], [3.88, 9.571, 21.955], [6.544, 0.828, 20.854], [7.659, 2.579, 20.556], [5.131, 6.077, 20.371], [6.544, 7.826, 20.854], [10.406, 4.464, 12.399], [5.174, 0.825, 22.328], [5.9, 0.549, 14.93], [7.99, 4.328, 22.372], [10.129, 9.585, 18.169], [6.206, 4.358, 18.802], [9.702, 4.152, 15.271], [7.656, 9.577, 20.559], [4.409, 1.642, 13.105], [3.879, 2.57, 21.956], [9.136, 2.576, 21.936], [10.429, 7.826, 22.303], [7.988, 0.829, 22.371], [10.385, 6.075, 20.348], [3.878, 6.071, 21.953], [5.131, 9.576, 20.372], [9.226, 7.818, 18.455], [5.024, 2.804, 18.114], [2.731, 7.82, 22.372], [8.998, 0.702, 18.482], [2.732, 4.321, 22.371], [5.175, 7.822, 22.329], [1.3, 0.821, 20.836], [7.027, 4.554, 14.48], [2.429, 8.142, 17.051], [1.3, 4.321, 20.834], [3.54, 9.964, 17.1], [2.731, 0.82, 22.376], [6.062, 2.443, 14.381], [9.136, 6.075, 21.936], [0.114, 6.141, 18.224], [0.69, 4.252, 18.666], [10.43, 4.323, 22.304], [8.456, 3.033, 17.563], [10.427, 0.826, 22.304], [5.175, 4.324, 22.33], [6.479, 7.829, 18.722], [5.132, 2.578, 20.373], [5.915, 0.851, 18.478], [3.812, 7.587, 15.662], [5.115, 9.397, 18.222], [3.274, 2.181, 17.626], [2.414, 2.57, 20.558], [7.833, 7.633, 16.97], [1.299, 7.822, 20.834], [9.135, 9.575, 21.936], [5.16, 8.992, 14.498], [7.658, 6.076, 20.557], [1.043, 9.561, 16.648], [0.155, 1.922, 16.31], [7.99, 7.826, 22.37], [6.544, 4.327, 20.854], [10.385, 9.576, 20.348], [1.065, 0.846, 18.64], [1.204, 7.89, 18.727], [8.912, 5.75, 17.374], [7.493, 0.716, 16.731], [5.034, 1.43, 11.121], [2.522, 1.364, 14.896], [4.319, 9.32, 10.609], [6.006, 5.565, 12.644], [3.904, 7.73, 18.395], [3.23, 5.491, 15.421], [8.18, 2.06, 15.021], [8.331, 6.508, 12.535], [10.174, 5.918, 13.934]]}, "run_times": ["melt and quench of 2 cells with the learned potential PET-MAD, 64 runs (154 atoms): 1,945 to 4,539 s each on 4 vCPUs (AMD EPYC, Intel Xeon).", "r²SCAN relaxation in VASP, 128 runs (154 atoms): 628 to 22,147 s each on 16 vCPUs (AMD EPYC, Intel Xeon).", "HSE06 single point in VASP, 4 runs (154 atoms): 990 to 1,889 s each on 16 vCPUs (AMD EPYC)."]}